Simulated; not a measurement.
{"material": "amorphous SiO₂/largely crystalline HfO₂ with an oxide layer of 50% Pm and 50% Sm, at 10.9×10¹⁴ cations/cm²", "family": "thinner and thicker dipole layers between amorphous silica and largely crystalline hafnia", "design": {"dopant": "Pm", "codopant": "Sm", "share": 50, "cations": 12}, "added_cations_1e14_per_cm2": {"Pm": 5.44, "Sm": 5.44}, "method": "Learned potentials made this structure. NEP89 quenched the two films, and PET-MAD relaxed them, and then, with every mass set to 25 u, melted the middle of the stack at 5000 K, held it at 3200 K for 4.5 ps, cooled it to 1400 K in 9 ps and then to 100 K, and relaxed it. r²SCAN in our DFT code at 500 eV (PAW, Γ point, dipole correction) then relaxed it for up to 12 steps, towards 0.12 eV/Å. Atoms tagged 0 stayed where the potentials put them, and those tagged 2 moved as one body. The undoped stacks' and crystalline oxides' values were calculated beforehand in our DFT code, with the same PAW files. A threshold shift is the vacuum step of a blank, which is the same stack with a layer of HfO₂, less this stack's. The learned potential is poor for open 4f shells, so it melted La in place of Pm, and only the DFT relaxation tells the two apart. There Pm is trivalent, with its 4f electrons held in the core, so their levels are left out of the gap. The learned potential is poor for open 4f shells, so it melted Y in place of Sm, and only the DFT relaxation tells the two apart. There Sm is trivalent, with its 4f electrons held in the core, so their levels are left out of the gap. The blank's layer has as many cations as this one. What HSE06 adds to the blank is taken from a blank with eight. No cell was tested for whether bonds still join the silica to the hafnia.", "check_against_measurements": "At this dose the method failed its check. With La, Al and Y, mean shifts from the blank were 0.37 V off, where predicting no shift gives 0.29, though the three came out in the measured order. From the stack with no layer, which wasn't the check's zero, they were 0.20 V off. The measured values were interpolated or scaled from other doses, and the other elements and quantities are unchecked at this one. No measured shift was compared for Pm. No measured shift was compared for Sm.", "limits": "There is no silicon channel, gate metal or fixed charge, and the layer was put at the interface by hand. The potentials have no explicit long-range electrostatics. PET-MAD's energies favour large dipoles more than r²SCAN's do, so it probably exaggerates differences between layers. The slab's free faces can set its gap. The melt's height is fixed by an assumed volume for each oxide, which the added thickness mostly repeats.", "note": "This is one small glass. Its step scatters from glass to glass by 0.6 to 1.2 V, depending on the layer, so only the mean of many is a prediction. A state's shares are as our DFT code divides it among the atoms, and another division would give other shares.", "caution": "Some of these results are doubtful; see the notes after them.", "zero_of_the_shifts": "The blank only adds HfO₂ to HfO₂, which should shift nothing, yet its vacuum step lies 0.41 ± 0.05 V from that of the stack with no layer, for an unknown cause. So the zero of these shifts is unsure by about that much, and those from the blank were mostly more negative than the measured ones.", "threshold_shift_of_all_cells_V": {"mean": -0.766, "standard_error": 0.071, "cells": 128, "mean_from_the_stack_with_no_layer": -0.356}, "r2SCAN": {"vacuum_step_hafnia_less_silica_eV": -0.998, "slab_gap_eV": 4.367, "highest_filled_state_shares": {"O": 0.95, "Si": 0.0, "Hf": 0.05, "Sm": 0.0, "Pm": 0.0}, "lowest_empty_state_shares": {"O": 0.52, "Si": 0.02, "Hf": 0.3, "Sm": 0.06, "Pm": 0.1}, "threshold_shift_V": -1.047, "largest_force_left_eV_per_angstrom": 0.506, "dopants": {"Pm": {"effective_coordination_number": 5.25, "oxygen_bond_angstrom": 2.381, "share_of_its_oxygens_on_Si": 0.5, "share_of_its_oxygens_on_Hf": 0.61}, "Sm": {"effective_coordination_number": 5.38, "oxygen_bond_angstrom": 2.338, "share_of_its_oxygens_on_Si": 0.63, "share_of_its_oxygens_on_Hf": 0.33}}, "Si_O_Si_bridges": 36, "oxygens_on_one_Si": 24, "O_O_bonds": 0}, "structure_from_the_learned_potentials": {"cell_angstrom": [10.5, 10.5, 31.0], "elements": "O O O O Si O O Si O O O Si O O Si O O Si O O O O O O O O O O Si O Si O Si O O Si O Si O O O O Si O Si O O Si O O Si Si Si O O Si O O O O O Si Si O Si Si O Si Si Si O O O O O O O O O O Hf Hf Hf Hf Hf O Hf O O Hf Hf O O O O O O O O Hf O O O Hf Hf O Hf O O Hf Hf O Hf O O Hf O O O O O O Hf O O Hf Hf Hf O O Hf Hf Hf O Hf O O O O O O O O O Sm Sm Sm Sm O O Pm O O O O O O O O O O O Sm Pm Pm Pm O O Sm O Pm Pm O O", "tags": "010000101011000010001100101101100111011101101010101010001111111000110110212121212221211122121222221122121221111222212111122112112111222211111221111111111111111111111111111111", "positions_angstrom": [[1.927, 1.31, 7.732], [6.586, 6.929, 12.055], [3.949, 4.829, 5.961], [0.362, 1.265, 5.611], [1.901, 1.433, 6.099], [4.692, 8.739, 5.477], [7.352, 4.812, 14.334], [2.369, 4.428, 6.091], [0.065, 9.202, 14.407], [0.579, 6.617, 7.535], [1.776, 8.62, 11.658], [7.484, 4.518, 15.934], [9.398, 4.539, 7.312], [5.057, 4.369, 8.161], [8.849, 8.543, 6.156], [2.846, 0.21, 5.585], [5.054, 3.528, 13.123], [0.757, 1.27, 8.848], [10.086, 7.746, 5.435], [2.122, 8.178, 5.956], [3.143, 5.798, 16.994], [10.321, 8.46, 10.018], [7.41, 8.107, 5.524], [7.438, 3.297, 8.537], [5.6, 2.58, 10.075], [5.612, 6.641, 6.77], [5.13, 7.87, 9.703], [0.029, 0.194, 11.778], [5.364, 5.053, 6.73], [9.305, 6.179, 12.362], [2.268, 5.05, 15.773], [6.166, 9.104, 7.595], [8.04, 3.655, 7.06], [2.918, 5.569, 14.341], [10.47, 5.053, 9.628], [8.85, 8.541, 9.315], [9.86, 1.13, 8.044], [1.03, 9.586, 15.714], [0.959, 4.202, 11.865], [0.58, 2.487, 9.92], [2.357, 2.89, 5.537], [8.186, 9.952, 9.711], [8.222, 7.208, 11.776], [6.804, 4.389, 6.249], [10.441, 3.807, 10.659], [1.598, 4.3, 7.546], [2.396, 3.429, 16.04], [5.981, 8.136, 6.287], [9.079, 3.268, 11.378], [1.528, 5.65, 5.336], [4.676, 1.324, 10.592], [9.491, 1.085, 6.457], [6.085, 3.891, 9.298], [8.904, 10.156, 6.005], [3.611, 9.394, 7.783], [0.962, 7.053, 6.017], [0.179, 2.755, 14.077], [8.496, 0.381, 13.703], [8.113, 7.334, 10.15], [1.277, 10.47, 9.629], [6.148, 5.255, 10.198], [4.851, 1.963, 13.323], [5.48, 6.659, 10.78], [8.875, 8.168, 7.73], [4.966, 9.235, 8.674], [0.256, 5.11, 8.05], [4.183, 6.325, 11.727], [0.739, 9.534, 10.837], [3.306, 9.262, 6.183], [9.026, 9.354, 13.887], [5.055, 0.033, 9.65], [8.444, 2.309, 6.236], [2.563, 6.585, 25.602], [6.038, 0.017, 22.042], [2.559, 1.336, 25.605], [6.654, 2.04, 20.228], [6.061, 9.025, 25.661], [3.907, 0.414, 17.385], [4.308, 1.375, 23.651], [5.018, 9.702, 19.368], [9.562, 5.214, 24.13], [4.312, 2.628, 25.235], [0.812, 7.877, 25.232], [7.099, 7.576, 16.398], [7.81, 7.878, 25.232], [6.274, 9.297, 17.092], [1.049, 6.97, 21.31], [9.584, 0.022, 22.059], [7.81, 1.378, 23.65], [0.812, 2.627, 25.233], [10.462, 3.96, 20.37], [2.562, 9.026, 25.664], [7.9, 7.384, 20.556], [0.813, 4.099, 23.844], [0.807, 1.377, 23.649], [2.562, 3.777, 25.662], [9.56, 6.582, 25.603], [7.809, 6.628, 23.648], [9.36, 2.226, 20.759], [5.062, 1.284, 18.785], [6.06, 6.584, 25.602], [9.562, 3.773, 25.656], [2.592, 5.427, 22.042], [2.564, 10.464, 24.136], [7.787, 0.889, 21.429], [6.061, 1.335, 25.605], [6.061, 5.214, 24.131], [3.988, 1.21, 20.521], [5.827, 6.934, 18.164], [7.846, 5.726, 21.392], [4.298, 6.593, 21.537], [7.811, 9.351, 23.844], [6.061, 10.464, 24.135], [9.562, 9.022, 25.656], [6.062, 3.776, 25.659], [0.774, 0.971, 21.407], [4.309, 6.625, 23.645], [0.72, 0.273, 19.602], [4.286, 5.465, 19.919], [2.824, 7.99, 21.187], [5.488, 8.089, 21.111], [4.311, 4.099, 23.845], [4.311, 7.876, 25.232], [8.388, 4.648, 19.812], [0.091, 8.055, 19.939], [7.812, 2.628, 25.233], [6.757, 8.488, 19.373], [4.706, 5.068, 18.018], [4.311, 9.349, 23.846], [2.424, 10.47, 22.06], [9.84, 9.73, 18.698], [4.245, 9.835, 21.283], [9.563, 10.464, 24.133], [0.815, 9.35, 23.846], [2.562, 5.214, 24.132], [7.811, 4.1, 23.843], [5.958, 5.245, 22.006], [1.011, 5.631, 19.844], [4.326, 3.199, 18.692], [6.018, 4.421, 16.605], [1.506, 2.847, 21.048], [9.562, 1.332, 25.605], [0.81, 6.625, 23.648], [8.606, 8.672, 12.445], [3.249, 1.438, 15.696], [0.15, 2.653, 16.328], [1.492, 1.915, 12.346], [9.329, 4.239, 13.42], [5.483, 7.117, 15.359], [2.556, 9.129, 15.434], [1.896, 6.525, 12.357], [5.492, 1.062, 12.053], [10.327, 3.621, 18.383], [9.279, 0.871, 17.521], [8.104, 8.705, 15.054], [8.238, 5.823, 16.589], [0.676, 5.373, 15.905], [3.17, 1.681, 10.851], [3.25, 1.58, 13.505], [0.448, 8.88, 17.084], [8.441, 8.133, 18.029], [9.796, 5.373, 21.941], [8.218, 2.601, 18.696], [7.35, 0.612, 15.895], [4.019, 8.568, 17.118], [8.159, 0.851, 11.397], [1.134, 0.716, 15.869], [5.414, 1.4, 14.741], [5.219, 5.584, 13.757], [8.45, 3.224, 16.111], [10.192, 6.399, 17.972], [3.85, 3.334, 21.186], [6.551, 1.775, 17.595], [8.015, 10.126, 19.793]]}, "structure_after_r2SCAN": {"cell_angstrom": [10.5, 10.5, 31.0], "elements": "O O O O Si O O Si O O O Si O O Si O O Si O O O O O O O O O O Si O Si O Si O O Si O Si O O O O Si O Si O O Si O O Si Si Si O O Si O O O O O Si Si O Si Si O Si Si Si O O O O O O O O O O Hf Hf Hf Hf Hf O Hf O O Hf Hf O O O O O O O O Hf O O O Hf Hf O Hf O O Hf Hf O Hf O O Hf O O O O O O Hf O O Hf Hf Hf O O Hf Hf Hf O Hf O O O O O O O O O Sm Sm Sm Sm O O Pm O O O O O O O O O O O Sm Pm Pm Pm O O Sm O Pm Pm O O", "tags": "010000101011000010001100101101100111011101101010101010001111111000110110212121212221211122121222221122121221111222212111122112112111222211111221111111111111111111111111111111", "positions_angstrom": [[1.927, 1.31, 7.732], [6.389, 6.93, 11.973], [3.949, 4.829, 5.961], [0.362, 1.265, 5.611], [1.901, 1.433, 6.099], [4.692, 8.739, 5.477], [7.142, 4.097, 14.042], [2.369, 4.428, 6.091], [-0.035, 8.474, 14.125], [0.579, 6.617, 7.535], [1.848, 8.588, 11.551], [7.18, 3.722, 15.629], [9.398, 4.539, 7.312], [5.057, 4.369, 8.161], [8.849, 8.543, 6.156], [2.846, 0.21, 5.585], [4.591, 2.965, 13.176], [0.757, 1.27, 8.848], [10.086, 7.746, 5.435], [2.122, 8.178, 5.956], [2.889, 5.332, 16.805], [10.264, 8.366, 10.017], [7.41, 8.107, 5.524], [7.438, 3.297, 8.537], [5.642, 2.623, 10.154], [5.612, 6.641, 6.77], [5.014, 7.88, 9.679], [0.003, 0.044, 11.768], [5.364, 5.053, 6.73], [9.012, 6.053, 12.284], [2.031, 4.637, 15.532], [6.166, 9.104, 7.595], [8.04, 3.655, 7.06], [2.747, 5.147, 14.158], [10.439, 4.995, 9.618], [8.799, 8.548, 9.317], [9.86, 1.13, 8.044], [0.967, 8.771, 15.434], [0.862, 4.286, 11.919], [0.695, 2.496, 9.924], [2.357, 2.89, 5.537], [8.207, 9.97, 9.774], [8.015, 7.11, 11.631], [6.804, 4.389, 6.249], [10.426, 3.764, 10.678], [1.598, 4.3, 7.546], [2.1, 3.035, 15.836], [5.981, 8.136, 6.287], [9.112, 3.058, 11.321], [1.528, 5.65, 5.336], [4.778, 1.288, 10.52], [9.491, 1.085, 6.457], [6.093, 3.888, 9.297], [8.904, 10.156, 6.005], [3.611, 9.394, 7.783], [0.962, 7.053, 6.017], [0.017, 2.398, 13.907], [8.558, -0.021, 13.898], [7.977, 7.302, 10.017], [1.227, 10.438, 9.612], [6.058, 5.242, 10.22], [4.733, 1.375, 13.244], [5.306, 6.646, 10.722], [8.875, 8.168, 7.73], [4.966, 9.235, 8.674], [0.256, 5.11, 8.05], [3.977, 6.217, 11.594], [0.725, 9.426, 10.78], [3.306, 9.262, 6.183], [8.927, 8.896, 13.797], [5.146, 0.091, 9.5], [8.444, 2.309, 6.236], [2.27, 5.69, 25.253], [5.772, -0.885, 21.694], [2.266, 0.44, 25.256], [6.31, 1.23, 19.969], [5.768, 8.13, 25.312], [3.663, -0.495, 17.064], [4.015, 0.48, 23.302], [4.708, 8.838, 19.076], [9.268, 4.318, 23.782], [4.018, 1.733, 24.886], [0.519, 6.982, 24.883], [6.996, 6.867, 16.123], [7.517, 6.983, 24.883], [6.157, 8.518, 16.921], [0.767, 6.123, 20.99], [9.298, -0.832, 21.709], [7.517, 0.482, 23.301], [0.518, 1.732, 24.884], [10.212, 3.138, 20.032], [2.268, 8.13, 25.315], [7.626, 6.613, 20.321], [0.519, 3.204, 23.495], [0.514, 0.481, 23.3], [2.268, 2.881, 25.313], [9.266, 5.687, 25.254], [7.515, 5.732, 23.299], [9.087, 1.432, 20.476], [4.759, 0.38, 18.544], [5.766, 5.689, 25.254], [9.268, 2.878, 25.307], [2.317, 4.525, 21.691], [2.27, 9.568, 23.787], [7.495, 0.052, 21.1], [5.768, 0.44, 25.256], [5.768, 4.319, 23.783], [3.687, 0.37, 20.254], [5.553, 6.122, 17.867], [7.574, 4.924, 21.077], [4.019, 5.706, 21.214], [7.517, 8.455, 23.496], [5.768, 9.569, 23.786], [9.268, 8.127, 25.307], [5.768, 2.88, 25.31], [0.482, 0.149, 21.08], [4.016, 5.73, 23.297], [0.445, -0.543, 19.274], [4.035, 4.501, 19.617], [2.54, 7.1, 20.897], [5.18, 7.206, 20.778], [4.018, 3.203, 23.496], [4.017, 6.981, 24.884], [8.166, 3.946, 19.446], [-0.157, 7.212, 19.596], [7.518, 1.733, 24.884], [6.47, 7.664, 19.095], [4.374, 4.308, 17.698], [4.018, 8.453, 23.497], [2.096, 9.583, 21.715], [9.598, 8.885, 18.369], [3.937, 8.967, 20.985], [9.269, 9.568, 23.784], [0.522, 8.455, 23.497], [2.268, 4.318, 23.783], [7.517, 3.205, 23.495], [5.683, 4.38, 21.659], [0.756, 4.813, 19.506], [3.924, 2.307, 18.164], [5.674, 3.722, 16.24], [1.263, 2.02, 20.693], [9.268, 0.436, 25.256], [0.517, 5.729, 23.299], [8.436, 8.575, 12.268], [3.368, 1.166, 15.743], [-0.116, 1.685, 16.038], [1.538, 1.746, 12.307], [9.434, 4.237, 13.581], [5.313, 6.604, 15.113], [2.302, 7.961, 15.054], [1.862, 6.582, 12.458], [5.577, 0.797, 11.933], [10.1, 2.858, 18.054], [8.983, 0.03, 17.181], [7.967, 8.091, 14.846], [8.026, 5.017, 16.256], [0.453, 5.078, 15.548], [3.272, 1.596, 10.817], [3.21, 0.804, 13.48], [0.256, 8.145, 16.795], [8.253, 7.236, 17.777], [9.526, 4.515, 21.605], [7.885, 1.875, 18.381], [7.101, -0.168, 15.737], [3.907, 7.74, 16.681], [8.323, 0.714, 11.597], [1.208, -0.11, 15.581], [5.433, 0.859, 14.6], [5.044, 5.077, 13.453], [8.074, 2.409, 15.92], [9.926, 5.587, 17.725], [3.518, 2.511, 20.802], [6.142, 1.021, 17.306], [7.725, 9.323, 19.446]]}, "notes_on_the_results": {"known_limit": "Where our DFT code holds a lanthanide's 4f shell in the core, it uses pslibrary's PAW files with an added f projector. That projector was set by agreement with VASP, so a repeat in VASP isn't wholly independent. "}, "run_times": ["melt and quench of 2 cells with the learned potential PET-MAD, 64 runs (174 atoms): 3,325 to 5,804 s each on 4 vCPUs (AMD EPYC, Intel Xeon).", "r²SCAN relaxation in our DFT code, 128 runs (174 atoms): 193 to 1,130 s each on 16 vCPUs (AMD EPYC, Intel Xeon).", "HSE06 single point in our DFT code, 4 runs (174 atoms): 570 to 1,102 s each on 16 vCPUs (AMD EPYC, Intel Xeon)."]}